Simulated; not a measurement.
{"formula": "RaYbAgSe3", "space_group": "Cmcm", "property": "relaxed structure and formation energy", "method": {"name": "r²SCAN+rVV10", "program": "our DFT code", "known_error": "On compounds with a large volume per atom in our tests, it missed measured formation enthalpies by 0.06 eV per atom and volumes by 1.7% on average."}, "notes": ["One compound that might be among its lowest competing phases, RaYb₂Se₄ (structure by analogy, space group Pnma, with 28 atoms in its primitive cell), went uncalculated, so the energy above the hull may be too low.", "A learned potential took the relaxation's first steps, and DFT finished it. No distortion of lower symmetry was looked for, except any that an order of spins or orbitals brings, so the crystal may be unstable against one.", "The values with spin–orbit coupling rest on a further run, with no atom moved and the spins started along c. All the others leave it out. In our tests on six compounds, our DFT code and VASP differed by 0.01 eV per atom on average in the coupling's effect on the formation energy.", "The hull is built from a list of measured and predicted phases of these elements, in the same method. Most of those were relaxed by a learned potential and then loosely by DFT, which in a few left the potential's cell as it was.", "In our tests the cohesive energies of 22 transition metals missed by 0.4 eV per atom on average, and a compound carries its elements' errors in proportion.", "The states at the Fermi level are averaged over about 0.1 eV.", "A label such as Se1 counts that element's sites, in the structure's order.", "The formation energy is relative to fcc Ag, bcc Ra, fcc Yb and trigonal Se.", "Our list of phases has no other structure of this formula, so none was compared.", "Nearly all the compounds of Ra from which the hull is built are copies of like elements' compounds, so a missing competing phase is likelier than usual.", "r²SCAN binds trivalent Yb too weakly, by about 0.6 eV for each Yb atom beyond its usual error, and divalent YbCl₂ by 0.4, in our tests against measurement. It also puts Yb's filled 4f levels too high, which narrows the gap of a compound of divalent Yb or closes it.", "Radium has no stable isotope, so this crystal is radioactive.", "r²SCAN+rVV10 can give a metal moments that are too large, or that the real one lacks, and can choose the wrong order."], "caution": "Some of these results are doubtful; see the notes after them.", "values": {"formation_energy_eV_per_atom": -1.648, "energy_above_hull_meV_per_atom": 0, "cohesive_energy_eV_per_atom": 4.18, "band_gap_eV": 0.0, "states_at_fermi_level_per_eV_per_atom": 0.46, "unenhanced_sommerfeld_coefficient_mJ_per_K2_per_mol_of_atoms": 1.08, "density_g_per_cm3": 7.54, "volume_Å3_per_atom": 27.31, "magnetic_order": "antiferromagnetic", "kind_of_order_is_decided_in_this_method": true, "net_moment_μB_per_formula_unit": 0.0, "formation_energy_with_spin_orbit_eV_per_atom": -1.658, "band_gap_with_spin_orbit_eV": 0.0, "states_at_fermi_level_with_spin_orbit_per_eV_per_atom": 0.56, "dimensions_of_bonding": 3, "is_polar": false, "nearest_neighbours_Å": {"Ag–Se": 2.6, "Yb–Se": 2.86, "Ra–Se": 3.33}, "neighbours": {"Ag": "4 Se (2 at 2.60 and 2 at 2.62 Å) [AgSe₄ tetrahedron]", "Ra": "8 Se (2 at 3.33, 4 at 3.47 and 2 at 3.58 Å)", "Yb": "6 Se (2 at 2.86 and 4 at 2.92 Å) [YbSe₆ octahedron, angles 85 to 95°]", "Se1": "2 Ag at 2.62 Å, 2 Yb at 2.86 Å and 2 Ra at 3.33 Å", "Se2": "1 Ag at 2.60 Å, 2 Yb at 2.92 Å and 3 Ra (2 at 3.47 and 1 at 3.58 Å)"}, "shortest_distances_of_other_pairs_Å": {"Ag–Yb": 3.44, "Ag–Ra": 3.79}, "lowest_mixture_of_other_formulas": [{"formula": "RaAg2Se2", "space_group": "Pnma", "share_of_atoms": 0.417, "formation_energy_eV_per_atom": -1.012, "structure_is_by_analogy": true}, {"formula": "Yb3Se4", "space_group": "C2/m", "share_of_atoms": 0.389, "formation_energy_eV_per_atom": -2.077, "structure_is_by_analogy": true}, {"formula": "RaSe", "space_group": "Fm-3m", "share_of_atoms": 0.139, "formation_energy_eV_per_atom": -2.251, "structure_is_by_analogy": true}, {"formula": "RaSe3", "space_group": "P-42_1m", "share_of_atoms": 0.056, "formation_energy_eV_per_atom": -1.217, "structure_is_by_analogy": true}], "energy_above_that_mixture_meV_per_atom": -38}, "structure": {"cell": {"a": 4.265, "b": 14.44, "c": 10.643}, "sites": [["Ag", "4c", 0, 0.4671, 0.25], ["Ra", "4c", 0, 0.7498, 0.25], ["Yb", "4a", 0, 0, 0], ["Se", "4c", 0, 0.0726, 0.25], ["Se", "8f", 0, 0.3661, 0.0473]], "relaxed_in": "r²SCAN+rVV10", "before_relaxation": {"source": "a guess, made by putting other elements into another crystal's structure, with its cell estimated from like compounds, by learned potentials and a fit to DFT's volumes", "space_group": "Cmcm", "cell": {"a": 4.343, "b": 14.332, "c": 10.812}, "sites": [["Ag", "4c", 0, 0.4672, 0.25], ["Ra", "4c", 0, 0.7503, 0.25], ["Yb", "4a", 0, 0, 0], ["Se", "4c", 0, 0.077, 0.25], ["Se", "8f", 0, 0.3644, 0.0494]]}}, "notes_on_the_results": {"notes": ["Through its 4 Se, Ag shares edges with 3 Ra and 4 Yb, and corners with 2 Ag (Ag–Se–Ag 109°) and 4 Ra. Through its 8 Se, Ra shares faces with 2 Ra, edges with 3 Ag, 4 Ra and 6 Yb, and corners with 4 Ag and 4 Yb. Through its 6 Se, Yb shares edges with 4 Ag, 6 Ra and 2 Yb, and corners with 4 Ra and 2 Yb (Yb–Se–Yb 137°).", "The relaxed crystal is itself among the listed phases, one built by analogy with a form of BaYAgSe₃.", "In its magnetic order, a distortion shifts atoms by up to 0.04 Å, which is averaged out in the structure that is given.", "With an open 4f shell on Yb, the crystal may really have a gap: in our tests r²SCAN left none in NaYbS₂, to which HSE06 gave 2.2 eV."]}, "run_times": {"relaxation_and_ground_state": ["The learned potential PET-MAD, first guess at the structure, which DFT may not use (12 atoms): 11 s on 4 vCPUs (AMD EPYC).", "Our DFT code, r²SCAN+rVV10 single point, 2 runs (12 atoms): 49 s (120 k-points, light settings) and 5.2 min (24 k-points, spin-polarised) on 4 vCPUs (Intel Xeon).", "Our DFT code, r²SCAN+rVV10 single point, 16 runs (spin-polarised): from 1.8 min (12 atoms, 128 k-points, light settings) to 33 min (24 atoms, 64 k-points, light settings) on 16 vCPUs (Intel Xeon), summing to 2.3 h.", "Our DFT code, r²SCAN+rVV10 single point, 3 runs (24 atoms, spin-polarised): from 7.7 min (72 k-points, light settings) to 28 min (144 k-points) on 32 vCPUs, summing to 55 min.", "Our DFT code, r²SCAN+rVV10 relaxation (12 atoms, 120 k-points, spin-polarised, 7 steps): 15 min on 16 vCPUs (Intel Xeon).", "Our DFT code, r²SCAN+rVV10 relaxation (24 atoms, 60 k-points, spin-polarised, 7 steps): 17 min on 32 vCPUs (AMD EPYC).", "Our DFT code, r²SCAN+rVV10 relaxation, with its SCF unconverged (24 atoms, 60 k-points, spin-polarised): 6.0 min on 16 vCPUs (Intel Xeon).", "Our DFT code, r²SCAN+rVV10 single point, with its SCF unconverged (24 atoms, 144 k-points, spin-polarised): 11 min on 16 vCPUs (AMD EPYC).", "Our DFT code, r²SCAN+rVV10 single point with band energies (24 atoms, 144 k-points, bands at 106 k-points, spin-polarised): 2.8 min on 32 vCPUs (AMD EPYC).", "Our DFT code, r²SCAN+rVV10 single point with density of states (24 atoms, 36 k-points, 288-point k-mesh for the density of states, spin-polarised): 5.5 min on 16 vCPUs (AMD EPYC).", "Our DFT code, r²SCAN+rVV10+SOC single point with density of states (24 atoms, 36 k-points, 288-point k-mesh for the density of states): 1.7 h on 16 vCPUs (Intel Xeon).", "Together these used 114 vCPU-hours."]}}